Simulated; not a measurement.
{"material": "amorphous Ga₀.₈Si₀.₂O₁.₆ on GaN", "family": "amorphous insulators on GaN and silicon carbide", "design": {"channel": "GaN", "host": "Ga", "guest": "Si", "share": 0.2, "nitrogen": 0}, "what": "one cell of amorphous Ga₀.₈Si₀.₂O₁.₆", "formula": "Ga36O72Si9", "method": "Quenched from the melt with the learned potential PET-MAD, which also gave the vibrations, and relaxed with its cell in r²SCAN (our DFT code). The gap with vibrations is from one snapshot, so its difference from the gap at rest is noisy. A gap is at Γ. It passes over one filled level for every 20 anions, and up to as many empty ones that are spread over fewer than ten atoms. The optical permittivity is from r²SCAN in VASP.", "check_against_measurements": {"summary": "Barriers for holes were compared with 18 photoemission values from three groups, mostly of simple oxides on GaN. A change of insulator within one group's values was 0.63 eV off, against 1.03 eV for predicting no change, but among the metal oxides alone it was hardly better than predicting no change. Barriers for electrons failed the same check (1.6 eV off, no better than no change), and oxynitrides, the interface's own dipole and the other properties are unchecked.", "properties": {"barrier for holes": {"bar": "missed, with an error in a change of 0.63 eV, where 0.5 was allowed and predicting no change gives 1.03", "least_change_taken_as_resolved": "0.65 eV"}}, "failed": {"barrier for electrons": "an error in a change of 1.63 eV, against a bar of 0.50 and 1.60 for predicting no change"}}, "known_limit": "Against 12 measured cases on GaN and SiC, ten of this method's conduction edges were within about 0.8 eV, as often high as low. MgO's was about 3 eV too low, and that of an oxide of Al and Ti 1.5 eV too high. So a change in the barrier for electrons between insulators was no better than predicting none.", "caveats": ["By our own rule, a cell is partly crystallised if its cations' strongest Bragg peak is over half a perfect crystal's. Glassy ones have 0.15 to 0.4 of it, and some lie between.", "The hybrid's gaps of these glasses can miss those of real films by about 2 eV either way. Silica's is 9.9 eV against a measured 8.9 (Afanas'ev and Stesmans, 2000), and MgO's barriers on GaN are 2.3 eV for holes and 0.1 for electrons, against a measured 1.2 and 2.8 (Supardan and colleagues, 2019)."], "quench_ps": 14.7, "partly_crystallised": false, "density_g_cm3": 4.134, "optical_permittivity_zz": 2.882, "gap_ev": {"r2scan": 3.021, "hse06": 4.199, "dielectric_dependent_pbe0": 5.948, "dielectric_dependent_pbe0_with_vibrations": 5.75}, "cations": {"Ga": {"anions_around": 4.333, "median_bond_angstrom": 1.875}, "Si": {"anions_around": 4.0, "median_bond_angstrom": 1.619}}, "largest_force_left_ev_angstrom": 0.013, "structure_from_learned_potential": {"lattice_angstrom": [[11.67, 0.0, 0.0], [0.0, 11.67, 0.0], [0.0, 0.0, 11.67]], "sites_fractional": [["O", 0.4236, 0.475, 0.0389], ["O", 0.5546, 0.5258, 0.8149], ["O", 0.0765, 0.0319, 0.0864], ["O", 0.4368, 0.2903, 0.849], ["O", 0.784, 0.1752, 0.081], ["O", 0.8072, 0.3422, 0.4703], ["O", 0.9875, 0.5052, 0.857], ["Ga", 0.1068, 0.0861, 0.5995], ["O", 0.587, 0.558, 0.195], ["O", 0.9125, 0.8273, 0.1534], ["O", 0.7263, 0.6887, 0.816], ["O", 0.1473, 0.1969, 0.2254], ["O", 0.229, 0.224, 0.7221], ["O", 0.3157, 0.9785, 0.1503], ["Ga", 0.4985, 0.4207, 0.9101], ["O", 0.2163, 0.3892, 0.9187], ["Ga", 0.0855, 0.6149, 0.9], ["Ga", 0.2674, 0.4644, 0.0399], ["O", 0.0702, 0.6118, 0.2402], ["Si", 0.7986, 0.2137, 0.2134], ["O", 0.3292, 0.7618, 0.9948], ["Ga", 0.0712, 0.4569, 0.205], ["Si", 0.3263, 0.1775, 0.6362], ["Ga", 0.3647, 0.094, 0.0484], ["Ga", 0.8644, 0.9386, 0.5764], ["O", 0.6319, 0.2733, 0.6905], ["Ga", 0.2045, 0.6777, 0.1652], ["O", 0.3416, 0.6317, 0.2178], ["O", 0.7344, 0.9071, 0.9147], ["Ga", 0.7699, 0.3523, 0.7284], ["Ga", 0.9455, 0.7086, 0.2748], ["Ga", 0.9207, 0.4263, 0.969], ["O", 0.1943, 0.6926, 0.8236], ["O", 0.9846, 0.7878, 0.4009], ["Si", 0.0835, 0.8758, 0.4385], ["Si", 0.4836, 0.2147, 0.3297], ["Ga", 0.2834, 0.276, 0.2208], ["O", 0.3577, 0.841, 0.3541], ["O", 0.6145, 0.3733, 0.0128], ["O", 0.0139, 0.3856, 0.3373], ["Ga", 0.9441, 0.1882, 0.8071], ["O", 0.7966, 0.0789, 0.5295], ["Ga", 0.7089, 0.2547, 0.9754], ["O", 0.0196, 0.9522, 0.5441], ["O", 0.5609, 0.2016, 0.4519], ["Ga", 0.4704, 0.9387, 0.311], ["O", 0.2602, 0.1137, 0.9292], ["O", 0.4845, 0.0882, 0.2728], ["O", 0.026, 0.1838, 0.4914], ["Ga", 0.531, 0.4155, 0.1451], ["Ga", 0.6378, 0.9984, 0.9973], ["Ga", 0.4415, 0.9301, 0.7007], ["Ga", 0.0302, 0.1906, 0.099], ["O", 0.6008, 0.9437, 0.4086], ["O", 0.3631, 0.6691, 0.5154], ["O", 0.7512, 0.4993, 0.6982], ["O", 0.6027, 0.6733, 0.6472], ["Ga", 0.8185, 0.6766, 0.9465], ["O", 0.0006, 0.3649, 0.0917], ["O", 0.2542, 0.0912, 0.5539], ["Ga", 0.7392, 0.5767, 0.1599], ["Ga", 0.1657, 0.9645, 0.1993], ["O", 0.8159, 0.0993, 0.816], ["O", 0.3717, 0.2397, 0.0972], ["O", 0.1551, 0.8902, 0.9245], ["O", 0.5461, 0.3122, 0.2548], ["Ga", 0.6699, 0.0839, 0.4283], ["Ga", 0.6914, 0.8131, 0.7001], ["O", 0.2249, 0.419, 0.1879], ["O", 0.8441, 0.5722, 0.2816], ["O", 0.5094, 0.824, 0.1926], ["O", 0.8993, 0.2758, 0.6809], ["O", 0.1647, 0.5847, 0.0395], ["Si", 0.6555, 0.5849, 0.7448], ["O", 0.8115, 0.5332, 0.0232], ["Ga", 0.5059, 0.6122, 0.5261], ["O", 0.6151, 0.141, 0.9167], ["Ga", 0.5368, 0.1822, 0.7851], ["O", 0.191, 0.814, 0.4987], ["O", 0.4289, 0.0968, 0.7053], ["Si", 0.2569, 0.8023, 0.8791], ["O", 0.0499, 0.0794, 0.7453], ["O", 0.4063, 0.8886, 0.5588], ["O", 0.9536, 0.9598, 0.9232], ["Si", 0.7704, 0.8374, 0.1595], ["O", 0.7626, 0.789, 0.29], ["Ga", 0.4079, 0.8619, 0.0784], ["O", 0.7834, 0.3524, 0.2221], ["O", 0.5595, 0.4698, 0.5195], ["Ga", 0.5407, 0.3261, 0.5604], ["O", 0.82, 0.3246, 0.884], ["Ga", 0.6738, 0.8032, 0.4163], ["O", 0.133, 0.8159, 0.1481], ["O", 0.731, 0.1371, 0.3006], ["O", 0.5656, 0.6908, 0.3959], ["O", 0.8424, 0.8917, 0.727], ["O", 0.0334, 0.1919, 0.9376], ["O", 0.1184, 0.9727, 0.3459], ["Ga", 0.8768, 0.2216, 0.5342], ["Ga", 0.4826, 0.6772, 0.2564], ["Ga", 0.0221, 0.8556, 0.0284], ["Ga", 0.046, 0.2264, 0.3422], ["O", 0.4799, 0.9856, 0.0055], ["Ga", 0.2741, 0.2609, 0.8654], ["O", 0.3967, 0.2851, 0.5921], ["O", 0.9353, 0.1791, 0.2342], ["Si", 0.3302, 0.8012, 0.4863], ["O", 0.3377, 0.8735, 0.797], ["O", 0.7322, 0.7247, 0.0797], ["O", 0.5929, 0.9264, 0.7274], ["Si", 0.8386, 0.9675, 0.8473], ["Ga", 0.1115, 0.0448, 0.9062], ["O", 0.9689, 0.7219, 0.9504], ["O", 0.7595, 0.822, 0.5459], ["Ga", 0.8541, 0.421, 0.3455], ["O", 0.7045, 0.9531, 0.1337], ["O", 0.3544, 0.2563, 0.3561]]}, "structure_after_r2scan": {"lattice_angstrom": [[11.624, 0.148, -0.483], [0.148, 11.473, 0.116], [-0.483, 0.116, 11.815]], "sites_fractional": [["O", 0.4121, 0.4781, 0.0295], ["O", 0.5392, 0.5383, 0.8114], ["O", 0.0933, 0.018, 0.0973], ["O", 0.4242, 0.2994, 0.8393], ["O", 0.7442, 0.1594, 0.0883], ["O", 0.807, 0.3541, 0.4672], ["O", 0.9768, 0.5182, 0.8589], ["Ga", 0.1038, 0.0892, 0.6102], ["O", 0.5951, 0.5576, 0.1838], ["O", 0.9202, 0.8227, 0.1647], ["O", 0.719, 0.6933, 0.8217], ["O", 0.153, 0.1854, 0.2294], ["O", 0.2168, 0.2259, 0.7049], ["O", 0.3313, 0.9798, 0.1466], ["Ga", 0.4835, 0.4323, 0.9027], ["O", 0.2019, 0.3893, 0.9066], ["Ga", 0.0788, 0.6274, 0.9011], ["Ga", 0.2561, 0.456, 0.0334], ["O", 0.0765, 0.5963, 0.2431], ["Si", 0.7992, 0.1993, 0.2126], ["O", 0.3588, 0.7615, 0.9696], ["Ga", 0.069, 0.4376, 0.2129], ["Si", 0.317, 0.1774, 0.6275], ["Ga", 0.3703, 0.0999, 0.0456], ["Ga", 0.8657, 0.938, 0.5955], ["O", 0.6205, 0.276, 0.6908], ["Ga", 0.2085, 0.6587, 0.1786], ["O", 0.3537, 0.6189, 0.2278], ["O", 0.7436, 0.9168, 0.9361], ["Ga", 0.7608, 0.3493, 0.7305], ["Ga", 0.9555, 0.6966, 0.281], ["Ga", 0.9216, 0.4299, 0.9657], ["O", 0.185, 0.6934, 0.8194], ["O", 0.9957, 0.7817, 0.4028], ["Si", 0.0756, 0.8863, 0.4429], ["Si", 0.4947, 0.222, 0.3247], ["Ga", 0.2825, 0.2708, 0.2202], ["O", 0.3336, 0.8925, 0.3458], ["O", 0.6079, 0.3815, 0.008], ["O", 0.0178, 0.3538, 0.3331], ["Ga", 0.9418, 0.1845, 0.8079], ["O", 0.7925, 0.0798, 0.5458], ["Ga", 0.7045, 0.2633, 0.9735], ["O", 0.0139, 0.9492, 0.5502], ["O", 0.5711, 0.2053, 0.4508], ["Ga", 0.4694, 0.9478, 0.2921], ["O", 0.2627, 0.1145, 0.9205], ["O", 0.5075, 0.0986, 0.2626], ["O", 0.0157, 0.1773, 0.4934], ["Ga", 0.5277, 0.4183, 0.1357], ["Ga", 0.6504, 0.0162, 0.0135], ["Ga", 0.4345, 0.9282, 0.7023], ["Ga", 0.0379, 0.1787, 0.0985], ["O", 0.6031, 0.9396, 0.4], ["O", 0.3657, 0.6897, 0.4802], ["O", 0.7369, 0.5002, 0.7096], ["O", 0.5938, 0.6796, 0.6451], ["Ga", 0.8182, 0.6866, 0.954], ["O", 0.0019, 0.3558, 0.0885], ["O", 0.2422, 0.0879, 0.5486], ["Ga", 0.7456, 0.5698, 0.1527], ["Ga", 0.1935, 0.9549, 0.2231], ["O", 0.812, 0.1026, 0.819], ["O", 0.3644, 0.2459, 0.0968], ["O", 0.1673, 0.8851, 0.9336], ["O", 0.5487, 0.3263, 0.257], ["Ga", 0.6732, 0.0789, 0.4272], ["Ga", 0.686, 0.8162, 0.6982], ["O", 0.2221, 0.4157, 0.1823], ["O", 0.8562, 0.5605, 0.2765], ["O", 0.5055, 0.8198, 0.1975], ["O", 0.8909, 0.2773, 0.6828], ["O", 0.1706, 0.5929, 0.0374], ["Si", 0.6443, 0.5907, 0.7507], ["O", 0.8135, 0.5344, 0.0209], ["Ga", 0.5044, 0.6204, 0.5163], ["O", 0.6131, 0.1486, 0.9104], ["Ga", 0.5268, 0.1894, 0.7815], ["O", 0.1972, 0.8373, 0.4996], ["O", 0.4185, 0.0973, 0.7076], ["Si", 0.2583, 0.8017, 0.8687], ["O", 0.0465, 0.0743, 0.7489], ["O", 0.4205, 0.8978, 0.5537], ["O", 0.9615, 0.963, 0.9304], ["Si", 0.7781, 0.8325, 0.1702], ["O", 0.7745, 0.7777, 0.2981], ["Ga", 0.4185, 0.8637, 0.0658], ["O", 0.7878, 0.3409, 0.2126], ["O", 0.5406, 0.4704, 0.5131], ["Ga", 0.5289, 0.3248, 0.5545], ["O", 0.8169, 0.324, 0.8888], ["Ga", 0.6845, 0.7989, 0.4147], ["O", 0.1507, 0.8088, 0.1667], ["O", 0.7614, 0.1369, 0.3235], ["O", 0.5785, 0.6848, 0.394], ["O", 0.8369, 0.8909, 0.7421], ["O", 0.0374, 0.1859, 0.9402], ["O", 0.0969, 0.9898, 0.3466], ["Ga", 0.8709, 0.2248, 0.5331], ["Ga", 0.4974, 0.6662, 0.2522], ["Ga", 0.0324, 0.8614, 0.0479], ["Ga", 0.0486, 0.1778, 0.342], ["O", 0.4896, 0.9953, 0.0095], ["Ga", 0.2642, 0.2633, 0.851], ["O", 0.3865, 0.2829, 0.5827], ["O", 0.9365, 0.1569, 0.2155], ["Si", 0.3314, 0.827, 0.474], ["O", 0.3133, 0.8778, 0.7724], ["O", 0.7361, 0.7251, 0.0845], ["O", 0.5867, 0.9227, 0.7422], ["Si", 0.8374, 0.9696, 0.8588], ["Ga", 0.1168, 0.0381, 0.9077], ["O", 0.9691, 0.7312, 0.963], ["O", 0.7607, 0.8224, 0.5545], ["Ga", 0.8631, 0.4068, 0.3403], ["O", 0.7043, 0.9492, 0.1522], ["O", 0.3649, 0.251, 0.3531]]}, "run_times": ["r²SCAN and HSE06 on the channel's crystal in our DFT code (4 atoms): 11 s on 16 vCPUs (Intel Xeon).", "melt, quench and vibrations of the glass with PET-MAD, 6 runs (117 atoms): 2,373 to 4,207 s each on 4 vCPUs (AMD EPYC).", "r²SCAN relaxation of the glass in our DFT code, 6 runs (117 atoms): 227 to 546 s each on 16 vCPUs (AMD EPYC, Intel Xeon).", "levels of the glass in our DFT code, once with HSE06 and twice with dielectric-dependent PBE0, 6 runs (117 atoms): 322 to 567 s each on 16 vCPUs (AMD EPYC).", "melt and quench of the insulator on the channel with PET-MAD, 10 runs (307 atoms): 1,453 to 2,042 s each on 16 vCPUs (AMD EPYC).", "r²SCAN relaxation of the stack in our DFT code, 10 runs (397 atoms): 385 to 1,086 s each on 16 vCPUs (AMD EPYC, Intel Xeon)."]}